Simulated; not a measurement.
{"material": "bilayer Al₂Si₂O₅(OH)₄", "family": "bilayers of layered halides, oxides and other crystals", "design": {"layer": "Al2Si2O5(OH)4"}, "joint": "bilayer Al₂Si₂O₅(OH)₄", "method": "Two layers in vacuum, at 0 K, with their atoms and lattice relaxed in r²SCAN+rVV10 (PAW, 500 eV, and 700 eV for the lattice). They are also pressed up to 1.2 Å closer and relaxed again, and the lower minimum is kept. Stiffnesses are those between the layers' centres of mass, with each plane of atoms free to move as a whole, and that for shear is the mean of two directions. The parted layers keep the joint's lattice. Where a crystal has two unlike gaps that alternate, only one is calculated. What is given for one layer is the bottom one's, and the top one may differ. A gap under 0.05 eV is given as 0. None is given unless r²SCAN+rVV10's runs agree in each atom's moment and in the direct gap at the zone's centre, and HSE06 keeps the atoms' spins. Nothing outside screens the layers' dipole, so a thick crystal's joint may differ. No other stacking, magnetic order or charge-density wave is sought. The band gaps weren't checked against measurements.", "check_against_measurements": {"summary": "The gap was compared with those of 43 bulk crystals (Crystallography Open Database), 36 of them with halogens outermost. On the 40 that gave a value it was 0.02 Å too wide on average, and 0.11 Å off in a change between two of them, against 1.0 Å for predicting none. Only three had gaps under 2 Å, which came out about 0.16 Å too narrow, and without them the error is 0.09 Å against 0.46. All but one had at most 8 atoms in a layer's cell, as only half of the list does. The comparison leaves out hydroxides, which are unchecked, and five layers with pnictogens outermost that had been compared earlier, one of which was 1.1 Å wider than its bulk crystal. The stiffnesses were compared with 13 crystals' each, nearly all from a bulk crystal's elastic constants or vibrations, which needn't be a bilayer's. A change in the shear stiffness was off by a factor of 2.3, against 2.7 for predicting none, and one in the normal stiffness by a factor of 2.6, which is no better than predicting none. Without that same pnictogen the factors are 1.5 and 1.9. The work of separation is unchecked.", "properties": {"gap between the layers": {"bar": "met", "least_change_taken_as_resolved": "0.35 Å"}}, "failed": {"normal stiffness": "an error in a change of 0.96 in the logarithm, against a bar of 0.25 and 0.88 for predicting no change"}}, "caution": "Some of these results are doubtful; see the notes after them.", "start": "The layers began as they lie in a measured crystal, of space group 9 (the Crystallography Open Database's entry 9012666; Zhukhlistov, Crystallography Reports, 2008). Their gap began at 2.02 Å. Once relaxed, they were pressed 1.2 Å closer and relaxed again, which led to a minimum 0.014 J/m² higher, with a gap of 1.85 Å.", "spins": "The calculation has no spin polarisation.", "k_mesh": [12, 12], "values": {"normal_stiffness_GPa_per_nm": 92.0, "breathing_mode_per_cm": 52.6, "breathing_mode_share_of_rigid_motion": 0.98, "shear_stiffness_GPa_per_nm": 15.5, "shear_modes_per_cm": [20.4, 21.5], "gap_between_outermost_nuclei_angstrom": 1.859, "nearest_atoms": "H–O", "nearest_distance_angstrom": 2.23, "work_of_separation_J_per_m2": 0.283, "rigid_pull_angstrom_and_J_per_m2": [[-0.36, 0.1061], [-0.18, 0.0207], [0.0, 0.0], [0.18, 0.0126], [0.36, 0.04], [0.54, 0.0721], [0.72, 0.1037], [0.9, 0.1324], [1.08, 0.1573]], "one_layer_as_it_lies_in_the_joint": {"method": "HSE06 without spin–orbit coupling", "band_gap_eV": 5.99}, "bilayer": {"method": "HSE06 without spin–orbit coupling", "band_gap_eV": 3.08}}, "structure_before_relaxing": {"lattice_angstrom": [[5.144, 0.0, 0.0], [-2.572, 4.455, 0.0], [0.0, 0.0, 27.0]], "symbols": ["Al", "Al", "O", "O", "O", "O", "O", "H", "Si", "O", "Si", "H", "H", "H", "O", "O", "O", "Al", "O", "O", "O", "H", "Al", "O", "Si", "Si", "O", "O", "H", "H", "H", "O", "O", "O"], "positions_angstrom": [[0.362, 0.0, 10.741], [0.388, 2.986, 10.733], [0.972, 1.518, 9.608], [1.979, 3.173, 11.686], [-0.222, 1.506, 11.673], [1.348, 4.252, 9.665], [-0.621, 4.251, 11.671], [1.78, 0.074, 12.46], [-1.366, 3.116, 8.002], [-1.224, 3.235, 9.599], [1.134, 1.595, 8.017], [-0.586, 1.847, 12.46], [2.109, 2.743, 12.489], [3.508, 0.622, 9.361], [2.566, 2.149, 7.56], [0.99, 0.121, 7.337], [-0.014, 2.52, 7.349], [-0.362, 1.33, 17.916], [1.224, 1.127, 16.84], [3.796, 0.109, 16.774], [3.193, 1.126, 18.846], [3.364, 1.403, 19.635], [-0.388, 4.316, 17.907], [0.593, 0.048, 18.86], [1.366, 4.446, 15.177], [-1.134, 2.925, 15.191], [0.222, 2.836, 18.847], [-0.972, 2.847, 16.782], [1.636, 1.951, 16.535], [0.586, 3.176, 19.635], [-2.109, 4.073, 19.663], [4.154, 1.451, 14.511], [0.014, 3.85, 14.524], [2.578, 3.479, 14.735]], "layer": [0, 0, 0, 0, 0, 0, 0, 0, 0, 0, 0, 0, 0, 0, 0, 0, 0, 1, 1, 1, 1, 1, 1, 1, 1, 1, 1, 1, 1, 1, 1, 1, 1, 1]}, "structure": {"lattice_angstrom": [[5.1129, -0.005, 0.0], [-2.5608, 4.4219, 0.0], [0.0, 0.0, 27.0]], "symbols": ["Al", "Al", "O", "O", "O", "O", "O", "H", "Si", "O", "Si", "H", "H", "H", "O", "O", "O", "Al", "O", "O", "O", "H", "Al", "O", "Si", "Si", "O", "O", "H", "H", "H", "O", "O", "O"], "positions_angstrom": [[0.399, 0.562, 10.636], [0.414, 3.523, 10.638], [0.992, 2.042, 9.563], [2.028, 3.646, 11.662], [-0.25, 2.043, 11.631], [1.388, 4.761, 9.627], [-0.549, 4.828, 11.637], [1.951, 0.247, 12.58], [-1.309, 3.627, 7.942], [-1.165, 3.747, 9.565], [1.17, 2.109, 7.942], [-0.033, 2.008, 12.562], [2.503, 2.802, 11.684], [3.524, 1.08, 9.186], [2.684, 2.523, 7.57], [0.889, 0.644, 7.322], [0.101, 3.14, 7.323], [-0.403, 0.94, 17.748], [1.152, 0.715, 16.727], [3.699, -0.281, 16.67], [3.089, 0.784, 18.74], [3.107, 0.732, 19.694], [-0.431, 3.907, 17.751], [0.514, -0.39, 18.758], [1.296, 4.005, 15.047], [-1.193, 2.491, 15.074], [0.247, 2.423, 18.737], [-0.991, 2.426, 16.688], [1.571, 1.448, 16.267], [0.238, 2.404, 19.693], [-2.524, 3.191, 18.782], [4.234, 1.029, 14.448], [-0.134, 3.534, 14.439], [2.395, 2.871, 14.723]], "layer": [0, 0, 0, 0, 0, 0, 0, 0, 0, 0, 0, 0, 0, 0, 0, 0, 0, 1, 1, 1, 1, 1, 1, 1, 1, 1, 1, 1, 1, 1, 1, 1, 1, 1]}, "notes_on_the_results": {"warnings": ["The layers are polar. In r²SCAN+rVV10 their own field steps the vacuum level by 2.81 eV across one layer, and by 5.68 eV across the bilayer. Such a field shifts the levels on one side against those on the other, and so can narrow a band gap far below that of a thick crystal."]}, "run_times": ["r²SCAN+rVV10 relaxation of the lattice in the DFT code, 5 runs (34 atoms): 494 to 2,929 s each on 16 vCPUs (AMD EPYC).", "r²SCAN+rVV10 relaxation, with the dipole correction (34 atoms): 511 s on 16 vCPUs (AMD EPYC).", "r²SCAN+rVV10 relaxation, with the dipole correction, 2 runs (17 atoms): 163 to 529 s each on 8 vCPUs (AMD EPYC, Intel Xeon).", "r²SCAN+rVV10 single points, with the dipole correction, 22 runs (34 atoms): 107 to 542 s each on 16 vCPUs (AMD EPYC, Intel Xeon).", "r²SCAN+rVV10 and HSE06 band edges (17 atoms): 44 s on 32 vCPUs (Intel Xeon).", "r²SCAN+rVV10 and HSE06 band edges (34 atoms): 72 s on 60 vCPUs (AMD EPYC)."]}